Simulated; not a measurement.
{"formula": "Ti4Zn5Ga2", "space_group": "P2/m", "property": "orbital make-up of the electronic states", "method": {"name": "r²SCAN, with Löwdin's projections of the states", "program": "our DFT code", "known_error": "In our tests on 61 crystals, our DFT code and VASP agreed within 0.05 eV on a centre and 1 point on a share nine times in ten, but another choice of orbitals often changes a share by 10 to 60% of itself, and typically moves a centre by 0.1 eV, or by 0.3 for an early metal's d and 0.7 for a metal's p."}, "notes": ["Our DFT code projects the states on free atoms' orbitals, made orthogonal by Löwdin's method, and our own script averages over energy, so counts and shares are approximate.", "A shell's centre is the mean energy of the middle 80% of its filled states, over all its element's atoms, and its marks are the means around their 10% and 90% points. Its count includes its share of the bonds, so a formally empty shell has one too.", "In our tests against measurement (in arXiv:1505.05245 and arXiv:2007.11150), r²SCAN put the d states of Zn and Cd 1.6 to 3.2 eV too high.", "Energies are from the Fermi level, and states are counted down to −17 eV. A shell may have gaps between its marks, so its centre is a mean and needn't be a level. Weight in a distant band can pull a mark far out, and the centre too.", "Densities of states are of both spins, and are converged to about 5%, except beside narrow peaks and in dips. Those at the Fermi level are averaged over about 0.1 eV, so beside a steep edge they take in its tail.", "The rest of the states lies in shells that aren't named, such as most elements' outer s, or in no orbital, as between the atoms. Most metals' empty p shells aren't projected on, so their neighbours' counts and shares take in part of that weight.", "The remaining notes are on the crystal's structure and ground state.", "r²SCAN can give a metal moments that are too large, or that the real one lacks, and can choose the wrong order."], "caution": "The crystal's structure or ground state is in some doubt; see the notes after the results.", "values": {"filled_shells": {"Ti 3d": {"electrons_per_atom": 3.1, "centre_eV": -1.43, "lower_mark_eV": -4.5, "upper_mark_eV": -0.3}, "Zn 3d": {"electrons_per_atom": 9.9, "centre_eV": -7.35, "lower_mark_eV": -7.8, "upper_mark_eV": -6.9}, "Ga 4s": {"electrons_per_atom": 1.2, "centre_eV": -7.11, "lower_mark_eV": -10.2, "upper_mark_eV": -2.7}, "Ga 4p": {"electrons_per_atom": 2.7, "centre_eV": -3.59, "lower_mark_eV": -7.9, "upper_mark_eV": -1.0}}, "states_at_the_fermi_level_per_eV_per_atom": 0.49, "mean_states_per_eV_per_atom_in_ranges_from_the_fermi_level": {"−1.5 to 0 eV": 0.68, "−0.3 to 0 eV": 0.57, "0 to 0.3 eV": 0.54, "0 to 1.5 eV": 0.65}, "shares_at_the_fermi_level_percent": {"Ti 3d": 72, "Ga 4p": 7, "Zn 3d": 1, "Ga 4s": 1, "the rest": 19}, "states_at_the_fermi_level_per_eV_per_atom_of_its_element": {"Ti 3d": 0.97, "Zn 3d": 0.013, "Ga 4s": 0.02, "Ga 4p": 0.18}}, "structure": {"cell": {"a": 6.744, "b": 2.861, "c": 8.814, "beta": 93.83}, "sites": [["Ti", "2m", 0.206, 0, 0.5534], ["Ti", "2m", 0.354, 0, 0.1036], ["Zn", "1b", 0, 0.5, 0], ["Zn", "2n", 0.0695, 0.5, 0.2889], ["Zn", "2n", 0.2943, 0.5, 0.8312], ["Ga", "2n", 0.443, 0.5, 0.3625]], "relaxed_in": "r²SCAN", "starting_structure": "a calculated one from the Alexandria database"}, "ground_state": {"method": "r²SCAN", "program": "our DFT code", "energy_above_hull_meV_per_atom": 109, "magnetic_order": "ferromagnetic", "kind_of_order_is_decided_in_this_method": false}, "notes_on_the_results": {"notes": ["Within 1.5 eV of the Fermi level the density of states, per eV and atom and averaged over about 0.1 eV, is highest (0.84) at −1.05 eV. Within 1.5 eV of the Fermi level it is lowest (0.49) at −0.05 eV.", "The remaining notes are on the crystal's structure and ground state.", "The magnetic order is undecided, since the lowest states are too close to rank with confidence."]}, "run_times": {"this_property": ["Our DFT code, r²SCAN single point with density of states (11 atoms, 288 k-points, 1,840-point k-mesh for the density of states, spin-polarised): 54 s on 16 vCPUs (AMD EPYC)."]}}